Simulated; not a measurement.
{"property": "capture of carriers at a defect's level", "host": "α-quartz SiO₂", "formula": "SiO2", "space_group": "P3_221", "defect": "Ga on a site of Si next to Sn on a site of Si", "symbol": "Ga_Si–Sn_Si", "level": "(-1/-2)", "series": ["Capture at the levels of Ga_Si–Sn_Si in α-quartz SiO₂", "Capture at the (-1/-2) level of Ga_Si in α-quartz SiO₂, alone and with a neighbouring defect", "Capture at the (-1/-2) level of Sn_Si in α-quartz SiO₂, alone and with a neighbouring defect"], "method": "Every value is calculated by DFT, and not measured, in our plane-wave PAW DFT code. Each is under its method's name: the screened hybrid HSE06; DD-r²SCAN, which is r²SCAN with a share of 1/ε∞ = 0.417 of unscreened exact exchange; the middle-range hybrid HISS; or plain r²SCAN, whose gap is too narrow. The cell has 144 sites, on r²SCAN's lattice, with one mean-value k-point and smooth cutoffs centred on 510 eV (HSE06 and HISS) and 540 eV (DD-r²SCAN and r²SCAN). Each charge's start came from a search of many sites, shapes and spins in r²SCAN and HSE06, on an earlier build. HSE06 relaxed those starts. To find two states that a downhill path joins, one charge's structure is then given the other charge and relaxed. Each method relaxed both states at those spins, and followed each along the line through the minima, with closed shells kept unpolarised. Lower electronic states were searched for at both minima's structures, and not at the other points. The points take a looser SCF tolerance than the default, which moved a test's energy by under 0.2 meV. Where the carrier leaves its orbital on the defect, the difference of the two curves is extended as a straight line. Levels have Kumagai and Oba's correction (Phys. Rev. B 89, 195205), and count from that method's own band edges. The ions beyond the cell are added, as a second vibration that a point charge displaces, to the relaxation energies, Huang–Rhys factors, light, barriers and cross-sections. Cross-sections follow Alkauskas, Yan and Van de Walle (Phys. Rev. B 90, 075202), on each method's anharmonic curves. All take HSE06's electron–phonon coupling with the bands within 26 meV of the edge, uncorrected for the cell's charge, and a point charge's Sommerfeld factor at HSE06's harmonic mean mass. That analysis is by our own code. There is no spin–orbit coupling, dispersion term, vibrational entropy or narrowing of the gap by vibrations.", "lab_check": {"result": "This kind missed most of the marks that were set before it was compared with measurements. Only its levels passed. The figures are HSE06's, mostly for Si, Ge and GaN, and no gate oxide or silicon nitride was checked.", "levels": "Passed in HSE06 and DD-r²SCAN, and missed in the other two. 55 of 57 were found, and missed by 0.13 eV on average (10% of the gap), and by up to 0.67. DD-r²SCAN's missed by 0.13, HISS's by 0.18 and r²SCAN's by 0.28. Differences within a host missed by 0.14 eV, which is 90% of their mean size, though those over 0.2 eV had the right sign in 93% of pairs. The only three in oxides (Ga₂O₃ and ZnO) were all about 0.4 eV too shallow (34 to 71% of their depth). HSE06's gaps of GaN and AlN are 8% too narrow, and the other hybrids' 5 to 16% too wide. Oxides' gaps may be further off.", "relaxation_energies": "Missed. 20 were too large by 0.17 eV on average (53% of the measured mean), as an offset and not a factor, and the other hybrids' were larger still. In GaN about 0.07 eV of that comes from how the measured ones are defined. Changes within a host were good to 28%, and those over 0.1 eV had the right sign in 96% of pairs. Ten phonon energies were 37% too low, largely as they leave out the ions beyond the cell.", "light": "Missed. All 16 energies were too low, by 0.45 eV on average (17%; DD-r²SCAN's missed by 12% and HISS's by 11%) and by up to 1.3 in ZnO, though changes over 0.2 eV within a host all had the right sign. Ten widths in GaN were within 11% on average, but their order was unreliable.", "cross_sections": "Missed badly. 30 of 44 got a value. The 16 that release under three times their relaxation energy were off by a median factor of 10, and by up to 10⁵. The other 14 were off by a median factor of about 6,000, and by up to 10¹⁰ or more, nearly all too low, as were all 7 at attractive centres.", "barriers": "Missed. The cross-sections' own had a value for only 11, which missed by 0.02 eV on average, or as much as their size. Of the 16 classical barriers on the curves, 8 were under 0.1 eV, and the rest were 0.12 to 2.3 eV. So a high barrier or a small cross-section here doesn't show that the real capture is slow."}, "known_error": "A random sample, of 69 levels of 25 defects, was repeated in HSE06 in a cell about twice as large, at one k-point. In gaps over 2 eV the levels moved by 0.3% of the gap on average, the relaxation energies by 1.5% of their mean and the barriers by 5% of theirs. In narrower gaps those were 1.3%, 7% and 27%, the last mostly in a few cases. Cross-sections typically moved under twofold, but at worst by over 10⁵ (in Ge). By the later, fuller set of those repeats, about one in nine distances between the minima, and one in seven Huang–Rhys factors, moved by 10% or more. Searching 26 crossings in all coordinates changed their barriers by about 20% of their mean, and lowered 5 by over 0.1 eV. In a small cell, VASP's HSE06 repeated 172 sums of the two relaxation energies to 0.3% of their mean in the wider gaps, and to 0.5% in the narrower. In one more it ended in another electronic state, and was 55% higher. A barrier that rests on an extended curve is rough. Searching 61 defects again, with three times the random moves, found a lower state at 7 of their 183 stable charges (4%).", "definitions": "Q is the mass-weighted distance along the straight line from the higher charge's minimum (x = 0) to the lower's (x = 1). A charge's relaxation energy is its energy at the other's structure above its own minimum. Its phonon energy is from the cell's curvature along Q about that minimum, and its Huang–Rhys factor counts the phonons in its relaxation. A barrier on the curves is the least classical energy at which the two states meet, with the carrier at its band's edge. Tunnelling or a crossing off the line can make a real activation energy far lower, and a repulsive centre's field adds to it. Marcus's is (released − λ)²/4λ, for the mean relaxation energy λ, where the two are within twofold. A capture is inverted if it releases more than the final charge's relaxation energy. Light's energies are vertical ones, between the level and that band's edge. They're given where they lie in the gap and both charges keep the carrier on the defect, and don't show that it glows. A width is at half height, for a Gaussian. It takes one vibration along the line for all those in the cell, and so is narrower than they would give wherever soft and stiff ones both take part. A cross-section is for direct capture by many phonons alone, into one final structure, and is the coefficient over √(3kT/m), with the density-of-states mass. It leaves out capture through excited or hydrogen-like states, other vibrations, Auger capture and light, so a real one can be far larger. The carrier is taken to be in its band, though many oxides trap holes by themselves. A host's atom between the sites, with an empty site beside it, has sometimes just swung aside by about 1 Å, with its bonds whole. A small v is a vacancy.", "notes_with_values_in_HSE06_unless_they_name_another_method": ["Some of these results are doubtful; see the notes after them."], "band_gap_eV": {"HSE06": 7.82, "DD-r²SCAN": 10.58, "HISS": 8.97, "r²SCAN": 6.61}, "level_above_valence_band_eV": {"HSE06": 7.21, "DD-r²SCAN": 9.05, "HISS": 8.13, "r²SCAN": 6.18}, "distance_between_the_minima_u½Å": {"HSE06": 5.7, "DD-r²SCAN": 6.11, "HISS": 5.96, "r²SCAN": 5.69}, "longest_move_of_an_atom_Å": {"HSE06": 0.52, "DD-r²SCAN": 0.57, "HISS": 0.53, "r²SCAN": 0.53}, "part_of_each_relaxation_energy_from_ions_beyond_the_cell_eV": 0.33, "states": [{"charge": -1, "net_spin_μB": 0, "structure_in_HSE06": "One Sn lies on a 4-fold site of Si, with 4 O at 1.87 to 1.93 Å. One Ga lies on a 4-fold site of Si, with 4 O at 1.79 to 1.82 Å. Those two atoms are 3.18 Å apart.", "relaxation_energy_eV": {"HSE06": 1.98, "DD-r²SCAN": 2.22, "HISS": 2.18, "r²SCAN": 1.89}, "phonon_energy_meV": {"HSE06": 20, "DD-r²SCAN": 20, "HISS": 20, "r²SCAN": 19}, "Huang_Rhys_factor": {"HSE06": 87.0, "DD-r²SCAN": 96.0, "HISS": 94.0, "r²SCAN": 84.0}}, {"charge": -2, "net_spin_μB": 1, "structure_in_HSE06": "One Sn lies 0.41 Å from a 4-fold site of Si, with 4 O at 1.99 to 2.06 Å. One Ga lies 0.31 Å from a 4-fold site of Si, with 4 O at 1.81 to 1.82 Å. Those two atoms are 2.96 Å apart.", "relaxation_is_a_rough_one_from_an_extended_curve_in": "r²SCAN", "relaxation_energy_eV": {"HSE06": 1.47, "DD-r²SCAN": 1.83, "HISS": 1.72, "r²SCAN": 1.46}, "phonon_energy_meV": {"HSE06": 25, "DD-r²SCAN": 26, "HISS": 26, "r²SCAN": 25}, "Huang_Rhys_factor": {"HSE06": 48.0, "DD-r²SCAN": 60.0, "HISS": 55.0, "r²SCAN": 48.0}}], "electron_capture": {"reaction": "Ga_Si–Sn_Si(-1) + e⁻ → Ga_Si–Sn_Si(-2)", "centre": "repulsive", "energy_released_eV": {"HSE06": 0.62, "DD-r²SCAN": 1.53, "HISS": 0.85, "r²SCAN": 0.43}, "barrier_on_the_curves_eV": {"DD-r²SCAN": 0.04}, "Marcus's_barrier_eV": {"HSE06": 0.18, "DD-r²SCAN": 0.03, "HISS": 0.16, "r²SCAN": 0.23}, "absorbed_light_that_frees_the_carrier_eV": {"HSE06": 2.6, "DD-r²SCAN": 3.75, "HISS": 3.03, "r²SCAN": 2.32}, "doubts_on_the_cross_section": "A point charge overstates the repulsion of so heavy or weakly screened a carrier.", "direct_multiphonon_cross_section_at_300_K_cm²": {"HSE06": 2.8e-21, "DD-r²SCAN": 9.8e-18, "HISS": 4.4e-21, "r²SCAN": 2.8e-22}, "its_range_among_the_hybrids_in_decades": 3.5, "in_HSE06": {"coupling_eV_per_u½Å": 0.092, "coupling_taken_at": "Ga_Si–Sn_Si(-2)", "Sommerfeld_factor_at_300_K": 3.5e-05, "coefficient_at_300_K_cm³_per_s": 4.6e-14, "cross_section_cm²": {"150 K": "under 1e-24", "450 K": 9.5e-20}, "its_activation_energy_near_300_K_eV": 0.25}}, "hole_capture": {"reaction": "Ga_Si–Sn_Si(-2) + h⁺ → Ga_Si–Sn_Si(-1)", "centre": "attractive", "energy_released_eV": {"HSE06": 7.21, "DD-r²SCAN": 9.05, "HISS": 8.13, "r²SCAN": 6.18}, "barrier_on_the_curves_eV": {"HSE06": "over 2.5", "DD-r²SCAN": "over 2.5", "HISS": "over 2.5", "r²SCAN": "over 2.5"}, "Marcus's_barrier_eV": {"HSE06": "over 2.5", "DD-r²SCAN": "over 2.5", "HISS": "over 2.5", "r²SCAN": "over 2.5"}, "emitted_light_eV": {"HSE06": 5.22, "DD-r²SCAN": 6.84, "HISS": 5.95, "r²SCAN": 4.28}, "its_width_at_0_K_eV": {"HSE06": 0.64, "DD-r²SCAN": 0.66, "HISS": 0.66, "r²SCAN": 0.63}, "doubts_on_the_cross_section": "In HSE06 the capture releases over three times its relaxation energy, where one vibration gives far too little, and other routes usually take over. An attractive centre often captures much faster through its hydrogen-like states.", "direct_multiphonon_cross_section_at_300_K_cm²": {"HSE06": "under 1e-24", "DD-r²SCAN": "under 1e-24", "HISS": "under 1e-24", "r²SCAN": "under 1e-24"}, "in_HSE06": {"coupling_eV_per_u½Å": 0.013, "coupling_taken_at": "Ga_Si–Sn_Si(-1)", "Sommerfeld_factor_at_300_K": 130.0}}, "agreement_between_methods": {"the_level_lies": {"in the gap's upper half": "HSE06, DD-r²SCAN, HISS and r²SCAN"}, "the_lower_barrier_on_the_curves_is": {"the electron's": "HSE06, DD-r²SCAN, HISS and r²SCAN"}, "the_electron's_capture_is": {"not inverted": "HSE06, DD-r²SCAN, HISS and r²SCAN"}, "the_hole's_capture_is": {"inverted": "HSE06, DD-r²SCAN, HISS and r²SCAN"}, "range_of_λ_among_the_hybrids_as_percent_of_its_mean": 16}, "atoms_in_HSE06": {"orbital_that_takes_the_carrier": "By Löwdin's projections at x = 0.4 and one k-point, which can make like atoms differ, it has 44% on Sn1 (mostly s), 14% on O4 (mostly p) and 10% on O6 (mostly p), and 3% on the half of the atoms that is furthest from the defect.", "bonds_and_near_distances_that_change_most_Å_from_-1_to_-2": ["O6–Sn1 1.921 → 2.057", "O4–Sn1 1.874 → 1.994", "O7–Sn1 1.930 → 2.021", "O5–Sn1 1.919 → 1.997", "Si2–O6 1.593 → 1.568", "Si1–O7 1.597 → 1.573"], "columns": "atom | place at x = 0, in Å from the defect's middle | move to x = 1, in Å | moments at x = 0 and 1, in μB | Bader charges likewise", "nearest_atoms": ["Sn1 | -1.27 0.22 -0.93 | 0.08 0.04 0.26 | 0.00 0.43 | 2.57 1.99", "Ga1 | 1.27 -0.22 0.93 | 0.05 -0.01 -0.12 | 0.00 0.03 | 2.04 2.00", "O1 | 2.94 -0.51 0.34 | 0.15 0.09 0.10 | 0.00 0.00 | -1.54 -1.55", "O2 | 1.16 0.90 2.34 | -0.06 0.04 -0.15 | 0.00 0.01 | -1.54 -1.55", "O3 | 0.32 -1.70 1.32 | 0.17 -0.05 0.05 | 0.00 0.01 | -1.54 -1.56", "O4 | 0.51 0.61 -0.49 | 0.28 -0.29 -0.33 | 0.00 0.21 | -1.26 -1.27", "O5 | -2.03 1.85 -1.59 | 0.08 0.01 -0.01 | 0.00 0.05 | -1.51 -1.55", "O6 | -2.45 -0.46 0.43 | -0.24 -0.39 -0.21 | 0.00 0.14 | -1.50 -1.53", "O7 | -1.44 -1.08 -2.35 | 0.04 0.15 0.06 | 0.00 0.01 | -1.50 -1.55", "Si1 | -0.42 -2.21 -2.83 | -0.04 0.12 0.04 | 0.00 0.00 | 3.34 3.33", "Si2 | -3.93 -0.16 0.92 | -0.06 -0.10 -0.06 | 0.00 0.02 | 3.34 3.33"]}, "curves_in_HSE06": {"columns": "x | Q in u½Å | the cell's energy in eV above its own minimum, of Ga_Si–Sn_Si(-1) | of Ga_Si–Sn_Si(-2). Brackets mark a point that the curve leaves out, as one charge's electrons are changing their state there or before it, and a dash one that wasn't obtained.", "points": ["-1.13 | -6.44 | 2.621 | (3.557)", "-0.87 | -4.96 | 1.434 | (2.526)", "-0.61 | -3.46 | 0.639 | (1.845)", "-0.31 | -1.76 | 0.150 | (1.406)", "0.00 | 0.00 | 0.000 | 1.138", "0.20 | 1.14 | 0.059 | 0.936", "0.40 | 2.28 | 0.238 | 0.653", "0.60 | 3.42 | 0.551 | 0.340", "0.80 | 4.56 | 1.017 | 0.095", "1.00 | 5.70 | 1.653 | 0.000", "1.25 | 7.12 | 2.693 | 0.166", "1.47 | 8.39 | 3.837 | 0.604", "1.72 | 9.78 | 5.297 | 1.390", "1.99 | 11.32 | 7.101 | 2.575"]}, "host_crystal": {"primitive_cell_Å": ["4.9192 0.0000 0.0000", "-2.4596 4.2602 0.0000", "0.0000 0.0000 5.4160"], "supercell_matrix": [[-2, 1, 0], [-2, -3, 0], [2, 1, 2]], "nearest_image_Å": 13, "means_over_directions_in_r²SCAN": {"optical_permittivity": 2.4, "static_permittivity": 4.5, "mean_longitudinal_optical_phonon_meV": 124}, "masses_of_one_band_and_valley_in_HSE06": {"electron": {"density_of_states": 0.49, "harmonic_mean": 0.49}, "hole": {"density_of_states": 4.2, "harmonic_mean": 3.0}}}, "notes_on_the_results": {"notes_with_values_in_HSE06_unless_they_name_another_method": ["The search for starts, in HSE06 or r²SCAN, met a state well under its own lowest Ga_Si–Sn_Si(-2), at this charge or another, in which the host had rearranged further or another defect had formed. That state wasn't taken as a start.", "In the search for starts this pair at -1 and -2 lay above its separated parts at every Fermi level, so there it isn't bound, and would last only while they can't move.", "A level that involves a strongly relaxed state can depend on the cell. "]}, "run_times": ["HSE06 relaxation and search for lower electronic states in our DFT code, 3 runs (144 atoms): 17 to 20 s each on one H100.", "HSE06 in our DFT code: both charges' relaxations, the points of both curves, and the searches for lower electronic states (144 atoms): 132 s on one H100.", "HSE06 relaxation of the perfect supercell, and band edges in the primitive cell, in our DFT code (144 atoms): 15 s on one H200.", "HSE06 electron–phonon couplings with the band edges in our DFT code (144 atoms): 104 s on one H100.", "DD-r²SCAN in our DFT code: both charges' relaxations, the points of both curves, and the searches for lower electronic states (144 atoms): 195 s on one H100.", "DD-r²SCAN relaxation of the perfect supercell, and band edges in the primitive cell, in our DFT code (144 atoms): 14 s on one H200.", "HISS in our DFT code: both charges' relaxations, the points of both curves, and the searches for lower electronic states (144 atoms): 188 s on one H100.", "HISS relaxation of the perfect supercell, and band edges in the primitive cell, in our DFT code (144 atoms): 24 s on one H200.", "r²SCAN in our DFT code: both charges' relaxations, the points of both curves, and the searches for lower electronic states (144 atoms): 592 s on 32 vCPUs (AMD EPYC 9755).", "r²SCAN relaxation of the perfect supercell, and band edges in the primitive cell, in our DFT code (144 atoms): 10 s on 32 vCPUs (AMD EPYC)."]}